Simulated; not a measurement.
{"title": "Addition across a double bond, on α-cristobalite SiO₂(101) with 4.9 single silanols per nm²: Mo(NtBu)₂(NMe₂)₂ binds at O–H, whose hydrogen goes to the ligand NtBu", "sort": "addition across a double bond", "process": "Steps of this sort occur in a precursor's half-cycle of atomic layer deposition. These molecules and this surface are one of many combinations that were calculated for comparison, and need not be a working process.", "equation": "O–H* + Mo(NtBu)₂(NMe₂)₂ → O–Mo(NtBu)(NHtBu)(NMe₂)₂*", "notation": "A star marks what is bound to the surface. NtBu is tert-butylimido and NMe₂ is dimethylamido.", "surface": "α-cristobalite SiO₂(101) with 4.9 single silanols per nm²", "molecules": ["Mo(NtBu)₂(NMe₂)₂, bis(tert-butylimido)bis(dimethylamido)molybdenum"], "series": [{"series": "on α-cristobalite SiO₂(101) with 4.9 single silanols per nm²: M(NtBu)₂(NMe₂)₂ binds at O–H, whose hydrogen goes to the ligand NtBu", "what_changes": "the central atom M", "here": "Mo"}], "method": {"slab": "The slab was cut from the bulk crystal, with two sheets of tetrahedra. Its lowest layers are held at the bulk's places, and their cut bonds are capped with H. Its top was annealed with the learned potential PET-MAD-S 1.6, and r²SCAN+rVV10 then chose among several forms. The cell has r²SCAN+rVV10's own lattice constants. For this record DFT relaxed all but the 40 held atoms of the slab's 112 (Si₃₂H₁₆O₆₄), in a periodic cell of 12.86 by 12.86 Å at 99° (1.63 nm²) that is 30 Å high.", "dft": "Plane-wave PAW DFT in our DFT code, with a cutoff of 540 eV (around which the plane waves fade out), the Γ point alone, Gaussian smearing of 0.01 eV and a dipole correction. Each gas is one molecule in a box, at the same cutoff. Structures were converged on r²SCAN+rVV10's own forces, to 0.03 eV/Å unless a doubt says otherwise, by our optimiser, in which a learned potential only chooses the next point. Each energy is then a single point with a search for lower electronic states, magnetic ones included. The values in HSE06-D3(BJ), rev-vdW-DF2, RPBE and ωB97M-V are such single points on r²SCAN+rVV10's structures, and not those methods' own minima or saddles. RPBE has no dispersion term, so can put a state that dispersion binds, as it does a large adsorbed molecule, far too high.", "search": "Paths were searched with the potential PET-MAD (PET-MAD-S 1.6, learned from r²SCAN without spin), with D3(BJ) added. From 16 choices of reacting atoms it relaxed 219 poses with the bonds half made, tried to climb from 32 of them to saddles, and drove the bonds from 20 other starts, and found 32 paths, repeats included. The choices were of these sorts: at an OH bonded to one Si, with that group's own hydrogen; at an OH bonded to one Si, with the proton of a neighbour, an OH bonded to one Si; at an OH bonded to one Si, with that group's own hydrogen, from a start that also touches an OH bonded to one Si. A second learned potential made 184 further searches for saddles and relaxed 200 poses of the adsorbed gas. 7 of the lowest paths were then tried in DFT. The record gives one that runs downhill from the gas if there is one, and otherwise the lowest, preferring those without side reactions. Each saddle has a negative curvature in DFT, and was followed down on both sides. A lower path, or another reaction altogether, may exist. Any barrier between the gas and the path's start wasn't searched for in DFT.", "zero_point_terms": "They are harmonic, from the vibrations of 9 atoms at and around the reacting bonds, with all the others held. Each is for r²SCAN+rVV10's own states, and needn't suit a method whose value is between others. None is given for a value whose free molecule isn't wholly among those atoms.", "warnings": "The optimiser's points go through the program's interface for dynamics, which can warn of a trajectory's energy whenever the search jumps to an unrelated structure. A real change of electronic state at a given structure shows against its single point, and is then listed as a doubt."}, "known_errors": ["This sort of step hasn't been checked against measurements. Where 17 of our saddles' energies from the gas were set against experiments, mostly for small molecules on silicon and metals, r²SCAN+rVV10 was off by 0.38 eV on average (70% of their mean size), and too low in 16. On the same structures the error was 0.30 eV (55%) in rev-vdW-DF2, 0.28 eV (51%) in RPBE.", "In 97 random steps of this kind, searched with one potential, a second search with twice the tries found a path more than 0.1 eV lower, or one with no barrier, in 16, where barriers averaged 0.9 eV. Three slower ones hadn't ended, and neither search can find a mechanism that wasn't among its routes.", "On our structures, mostly of non-metals, VASP's single points repeated 133 of r²SCAN+rVV10's barriers to 0.008 eV on average (1% of their mean size), and 159 reaction energies to 0.012 eV (1%). A finer k-mesh moved such values by under 0.01 eV on average (under 1%), and by 0.17 eV at most.", "Energies are electronic ones, extrapolated to no smearing, with no zero-point, thermal or entropy terms and no spin–orbit coupling. They hold for this slab and coverage, and the slab's size wasn't varied for this case."], "reacting_bonds": {"site_and_mechanism": "at an OH bonded to one Si, with that group's own hydrogen", "bonds_to_form": ["H109–N118", "Mo113–O105"], "bonds_to_break": ["O105–H109"]}, "outcome": "One saddle was found on the path.", "values": [{"quantity": "barrier", "definition": "The energy of the saddle less that of the adsorbed complex. The path itself starts 0.08 eV above the latter, and no barrier between those two was calculated.", "eV": {"r²SCAN+rVV10": 0.38, "HSE06-D3(BJ)": 0.45, "rev-vdW-DF2": 0.36, "RPBE": 0.54, "ωB97M-V": 0.49}, "agreement": "The slab's 4 methods with dispersion span 0.13 eV, or 34% of r²SCAN+rVV10's value.", "zero_point_term_to_add_eV": {"r²SCAN+rVV10": -0.12}}, {"quantity": "saddle's energy from the gas", "definition": "The energy of the saddle less that of the reactants apart. It's negative where the saddle lies below the gas's level.", "eV": {"r²SCAN+rVV10": -0.82, "HSE06-D3(BJ)": -0.77, "rev-vdW-DF2": -0.69, "RPBE": 0.93, "ωB97M-V": -0.66}, "agreement": "The slab's 4 methods with dispersion agree on the sign, and span 0.16 eV, or 20% of r²SCAN+rVV10's value. RPBE, without dispersion, has the opposite sign to r²SCAN+rVV10."}, {"quantity": "reverse barrier", "definition": "The energy of the saddle less that of the path's end.", "eV": {"r²SCAN+rVV10": 0.57, "HSE06-D3(BJ)": 0.53, "rev-vdW-DF2": 0.51, "RPBE": 0.31, "ωB97M-V": 0.61}, "agreement": "The slab's 4 methods with dispersion span 0.10 eV, or 18% of r²SCAN+rVV10's value.", "zero_point_term_to_add_eV": {"r²SCAN+rVV10": -0.16}}, {"quantity": "largest rise", "definition": "Each method's own largest rise from one state to a later one, between the reactants and the products, among the states that it calculated. In r²SCAN+rVV10 it's from the adsorbed complex to the saddle.", "eV": {"r²SCAN+rVV10": 0.38, "HSE06-D3(BJ)": 0.45, "rev-vdW-DF2": 0.36, "RPBE": 0.93, "ωB97M-V": 0.49}, "agreement": "The slab's 4 methods with dispersion span 0.13 eV, or 34% of r²SCAN+rVV10's value.", "zero_point_term_to_add_eV": {"r²SCAN+rVV10": -0.12}}, {"quantity": "adsorption energy", "definition": "The energy of the adsorbed complex less that of the reactants apart. It's negative where the gas binds, before it reacts. Only places near the reacting sites were searched.", "eV": {"r²SCAN+rVV10": -1.2, "HSE06-D3(BJ)": -1.22, "rev-vdW-DF2": -1.05, "RPBE": 0.39, "ωB97M-V": -1.15}, "agreement": "The slab's 4 methods with dispersion agree on the sign, and span 0.17 eV, or 14% of r²SCAN+rVV10's value. RPBE, without dispersion, has the opposite sign to r²SCAN+rVV10."}, {"quantity": "reaction energy", "definition": "The energy of the path's end less that of the reactants apart. It's negative where the step releases energy. The product is the minimum in which this path ends, and may not be the lowest.", "eV": {"r²SCAN+rVV10": -1.39, "HSE06-D3(BJ)": -1.3, "rev-vdW-DF2": -1.2, "RPBE": 0.62, "ωB97M-V": -1.27}, "agreement": "The slab's 4 methods with dispersion agree on the sign, and span 0.19 eV, or 14% of r²SCAN+rVV10's value. RPBE, without dispersion, has the opposite sign to r²SCAN+rVV10."}, {"quantity": "reaction energy to the lowest product found", "definition": "The same equation's energy, to the lowest product of a separate search over sites and conformers, which a learned potential proposed and DFT relaxed. No path to that product was calculated. This case's series take this value. Its route or site, before it relaxed: at an OH bonded to one Si, with that group's own hydrogen. In it O105 is bonded to Si81 and Mo113; H109 is bonded to N132; Mo113 is bonded to N118, N152, N143, N132 and O105; N132 is bonded to H109, C129 and Mo113. It's the lower of the two in r²SCAN+rVV10, but in RPBE the product of the plain reaction energy lies lower.", "eV": {"r²SCAN+rVV10": -1.59, "HSE06-D3(BJ)": -1.47, "rev-vdW-DF2": -1.33, "RPBE": 0.7, "ωB97M-V": -1.53}, "agreement": "The slab's 4 methods with dispersion agree on the sign, and span 0.26 eV, or 16% of r²SCAN+rVV10's value. RPBE, without dispersion, has the opposite sign to r²SCAN+rVV10."}], "rate_constants": {"about": "log₁₀ of rates in s⁻¹ over one saddle at one site, by harmonic transition-state theory. Each takes its method's energies, and r²SCAN+rVV10's quantum vibrations of the atoms that the zero-point terms cover, with those under 50 cm⁻¹ raised to that. The spread is that of the methods with dispersion. It isn't the whole error, since tunnelling, other paths, anharmonic motion and the other atoms' entropy are left out. None is given where a barrier is too low for the theory, or from a molecule that the method binds by under 3kT. They haven't been checked against measurements, and aren't rates of growth or etching.", "tables": [{"of": "From the adsorbed complex over the saddle. The molecule can desorb instead, so this doesn't rank gases by how readily they react.", "rates": [{"celsius": 100, "log10_per_second": {"r²SCAN+rVV10": 9.0, "HSE06-D3(BJ)": 8.1, "rev-vdW-DF2": 9.2, "RPBE": null, "ωB97M-V": 7.6}, "spread_in_decades": 1.6}, {"celsius": 200, "log10_per_second": {"r²SCAN+rVV10": 9.8, "HSE06-D3(BJ)": 9.1, "rev-vdW-DF2": 10.0, "RPBE": null, "ωB97M-V": 8.7}, "spread_in_decades": 1.3}, {"celsius": 300, "log10_per_second": {"r²SCAN+rVV10": 10.3, "HSE06-D3(BJ)": 9.7, "rev-vdW-DF2": 10.4, "RPBE": null, "ωB97M-V": 9.4}, "spread_in_decades": 1.0}, {"celsius": 400, "log10_per_second": {"r²SCAN+rVV10": 10.6, "HSE06-D3(BJ)": 10.1, "rev-vdW-DF2": 10.8, "RPBE": null, "ωB97M-V": 9.8}, "spread_in_decades": 1.0}]}, {"of": "Backwards from the path's end over the saddle.", "rates": [{"celsius": 100, "log10_per_second": {"r²SCAN+rVV10": 7.3, "HSE06-D3(BJ)": 7.8, "rev-vdW-DF2": 8.0, "RPBE": 10.8, "ωB97M-V": 6.8}, "spread_in_decades": 1.2}, {"celsius": 200, "log10_per_second": {"r²SCAN+rVV10": 8.6, "HSE06-D3(BJ)": 8.9, "rev-vdW-DF2": 9.1, "RPBE": 11.3, "ωB97M-V": 8.1}, "spread_in_decades": 1.0}, {"celsius": 300, "log10_per_second": {"r²SCAN+rVV10": 9.4, "HSE06-D3(BJ)": 9.7, "rev-vdW-DF2": 9.9, "RPBE": 11.7, "ωB97M-V": 9.0}, "spread_in_decades": 0.9}, {"celsius": 400, "log10_per_second": {"r²SCAN+rVV10": 10.0, "HSE06-D3(BJ)": 10.2, "rev-vdW-DF2": 10.4, "RPBE": 11.9, "ωB97M-V": 9.7}, "spread_in_decades": 0.7}]}]}, "states": {"about": "All of these are r²SCAN+rVV10's, unless a key names another method. An atom's number is its place in the cell, and a bonded neighbour is any atom within about 1.3 times the sum of the covalent radii, which at a saddle can be a mere contact. Energies count from the surface before the step, with any arriving gas far away. An imaginary wavenumber is from DFT's curvature along a direction that the optimiser's model gave, so its size is a lower limit. Stiff vibrations are the harmonic ones above 1300 cm⁻¹, of the atoms around the reacting bonds alone. A slab's gap and edges are those of the whole thin slab at its k-points, surface states and underside included, so they aren't the material's own. Where a molecule has no bound empty level, its LUMO is a state of its box. The dipole is the whole cell's, and is positive where its positive end is on top.", "in_order": [{"state": "the surface before the step", "is": "a minimum", "lengths_Å": {"O105–H109": 0.96}, "stiff_vibrations_per_cm": [3804], "bonded_neighbours_Å": {"O105": "H109 0.96, Si81 1.63", "H109": "O105 0.96"}, "bader_charges_e": {"O105": -1.45, "H109": 0.62}, "gap_eV": {"r²SCAN+rVV10": 6.72, "HSE06-D3(BJ)": 7.77}, "band_edges_from_the_vacuum_eV": {"r²SCAN+rVV10": {"highest_filled": -8.31, "lowest_empty": -1.59}, "HSE06-D3(BJ)": {"highest_filled": -9.17, "lowest_empty": -1.4}}, "dipole_e_Å": -0.08}, {"state": "the arriving gas", "is": "a molecule of MoC₁₂H₃₀N₄", "bonded_neighbours_Å": {"Mo113": "N118 1.76, N132 1.76, N143 1.97, N152 1.97", "N118": "C115 1.44, Mo113 1.76"}, "bader_charges_e": {"Mo113": 2.28, "N118": -1.16}, "homo_lumo_gap_eV": {"r²SCAN+rVV10": 3.37, "HSE06-D3(BJ)": 4.25}}, {"state": "the adsorbed complex", "is": "a minimum off the path, the lowest that was found with the gas whole, which may lie at another site", "energy_eV": -1.2, "lengths_Å": {"N152–H110": 1.7, "N132–H102": 1.8}, "stiff_vibrations_per_cm": [3784], "bonded_neighbours_Å": {"H102": "O98 0.99", "H110": "O106 1.00", "N132": "C129 1.45, Mo113 1.77", "N152": "C151 1.46, C153 1.46, Mo113 2.02"}, "bader_charges_e": {"H102": 0.63, "H110": 0.64, "N132": -1.15, "N152": -1.19, "sum over the atoms from the gas": 0.14}, "gap_eV": {"r²SCAN+rVV10": 3.38, "HSE06-D3(BJ)": 4.24}, "dipole_e_Å": 0.77}, {"state": "the path's start", "is": "a minimum", "energy_eV": -1.13, "lengths_Å": {"H109–N118": 1.76, "Mo113–O105": 3.42, "O105–H109": 0.98}}, {"state": "the saddle", "is": "a saddle", "energy_eV": -0.82, "lengths_Å": {"H109–N118": 1.24, "Mo113–O105": 2.62, "O105–H109": 1.24}, "angles_deg": {"O105–H109–N118": 151, "H109–O105–Mo113": 57}, "imaginary_wavenumber_per_cm": 889, "stiff_vibrations_per_cm": [1683], "bonded_neighbours_Å": {"O105": "H109 1.24, Si81 1.58", "H109": "N118 1.24, O105 1.24", "Mo113": "N132 1.73, N118 1.83, N143 1.95, N152 2.02", "N118": "H109 1.24, C115 1.45, Mo113 1.83"}, "bader_charges_e": {"O105": -1.54, "H109": 0.57, "Mo113": 2.31, "N118": -1.21, "sum over the atoms from the gas": 0.26}, "gap_eV": {"r²SCAN+rVV10": 3.14, "HSE06-D3(BJ)": 4.0}, "dipole_e_Å": 1.05}, {"state": "the path's end", "is": "a minimum", "energy_eV": -1.39, "lengths_Å": {"H109–N118": 1.02, "Mo113–O105": 2.08, "O105–H109": 2.04}, "stiff_vibrations_per_cm": [1370, 3488], "bonded_neighbours_Å": {"O105": "Si81 1.58, Mo113 2.08", "H109": "N118 1.02", "Mo113": "N132 1.75, N143 1.94, N118 1.95, N152 2.06, O105 2.08", "N118": "H109 1.02, C115 1.47, Mo113 1.95"}, "bader_charges_e": {"O105": -1.53, "H109": 0.41, "Mo113": 2.4, "N118": -1.17, "sum over the atoms from the gas": 0.42}, "gap_eV": {"r²SCAN+rVV10": 2.94, "HSE06-D3(BJ)": 3.82}, "dipole_e_Å": 1.04}]}, "structures": {"about": "Positions in Å of the reacting groups and the atoms that hold them, with the vacuum along +z. The slab is periodic in its plane, so two bonded atoms may be printed a cell apart. The minima and saddles are r²SCAN+rVV10's.", "the path's start": "Si81 5.02 12.31 12.72; O105 4.81 11.41 14.02; H109 5.01 11.63 14.96; Mo113 3.51 12.09 17.11; C114 6.47 9.68 17.22; C115 6.51 11.21 17.08; C116 7.49 11.61 15.97; C117 6.92 11.85 18.41; N118 5.18 11.66 16.71; H119 6.12 9.23 16.29; H120 5.79 9.39 18.02; H121 7.47 9.29 17.44; H122 7.48 12.69 15.83; H123 8.50 11.30 16.24; H124 7.23 11.13 15.03; H125 6.21 11.57 19.19; H126 6.92 12.94 18.31; H127 7.92 11.52 18.70; C128 3.84 12.95 20.91; C129 3.04 11.83 20.24; C130 3.57 10.46 20.66; C131 1.56 11.96 20.60; N132 3.17 11.97 18.81; H133 4.89 12.89 20.64; H134 3.46 13.93 20.60; H135 3.75 12.88 22.00; H136 3.02 9.67 20.16; H137 4.63 10.36 20.40; H138 3.47 10.33 21.74; H139 1.17 12.92 20.29; H140 1.42 11.86 21.68; H141 0.98 11.17 20.11; C142 2.20 14.77 17.19; N143 3.18 13.92 16.52; C144 4.08 14.71 15.68; H145 1.61 15.31 16.45; H146 1.53 14.17 17.81; H147 2.70 15.51 17.84; H148 3.51 15.23 14.91; H149 4.82 14.07 15.21; H150 4.60 15.46 16.28; C151 2.73 9.42 15.89; N152 2.27 10.78 16.17; C153 0.92 10.77 16.75; H154 3.67 9.44 15.35; H155 1.98 8.90 15.27; H156 2.85 8.83 16.81; H157 0.58 11.79 16.96; H158 0.88 10.19 17.68; H159 0.21 10.33 16.03", "the saddle": "Si81 4.99 12.31 12.81; O105 4.74 11.66 14.23; H109 5.51 11.53 15.20; Mo113 4.00 12.09 16.71; C114 7.01 9.65 17.17; C115 7.02 11.17 16.95; C116 8.08 11.54 15.91; C117 7.30 11.89 18.27; N118 5.73 11.56 16.42; H119 6.80 9.13 16.24; H120 6.24 9.38 17.90; H121 7.98 9.31 17.54; H122 8.10 12.63 15.75; H123 9.07 11.22 16.22; H124 7.85 11.07 14.95; H125 6.55 11.61 19.01; H126 7.27 12.97 18.13; H127 8.29 11.61 18.65; C128 4.38 13.34 20.40; C129 3.52 12.20 19.83; C130 3.92 10.86 20.47; C131 2.04 12.48 20.09; N132 3.75 12.11 18.41; H133 5.43 13.16 20.22; H134 4.10 14.28 19.92; H135 4.21 13.43 21.47; H136 3.32 10.05 20.05; H137 4.97 10.64 20.30; H138 3.75 10.90 21.55; H139 1.74 13.42 19.63; H140 1.86 12.56 21.17; H141 1.42 11.68 19.69; C142 2.68 14.74 16.88; N143 3.66 13.93 16.16; C144 4.56 14.75 15.38; H145 2.16 15.39 16.17; H146 1.93 14.11 17.36; H147 3.17 15.36 17.63; H148 4.02 15.25 14.57; H149 5.36 14.15 14.95; H150 5.02 15.53 16.01; C151 2.97 9.45 15.73; N152 2.56 10.82 16.07; C153 1.31 10.82 16.83; H154 3.85 9.46 15.10; H155 2.16 8.95 15.19; H156 3.18 8.86 16.63; H157 1.01 11.84 17.06; H158 1.41 10.26 17.77; H159 0.51 10.36 16.23", "the path's end": "Si81 4.98 12.31 12.85; O105 4.72 11.78 14.31; H109 6.43 11.37 15.35; Mo113 4.33 12.02 16.34; C114 7.20 9.70 17.62; C115 7.36 11.16 17.17; C116 8.62 11.31 16.31; C117 7.47 12.08 18.38; N118 6.22 11.54 16.33; H119 7.16 9.04 16.75; H120 6.28 9.58 18.19; H121 8.04 9.39 18.24; H122 8.72 12.33 15.96; H123 9.50 11.04 16.89; H124 8.57 10.64 15.45; H125 6.59 11.98 19.01; H126 7.54 13.12 18.06; H127 8.35 11.83 18.97; C128 4.44 13.35 20.06; C129 3.79 12.08 19.48; C130 4.33 10.82 20.17; C131 2.27 12.17 19.75; N132 4.05 12.02 18.07; H133 5.51 13.38 19.85; H134 3.98 14.24 19.63; H135 4.29 13.37 21.14; H136 3.89 9.93 19.72; H137 5.41 10.75 20.09; H138 4.06 10.84 21.23; H139 1.82 13.00 19.21; H140 2.12 12.34 20.82; H141 1.76 11.25 19.47; C142 2.99 14.65 16.84; N143 3.91 13.89 16.03; C144 4.75 14.77 15.22; H145 2.41 15.32 16.20; H146 2.29 14.00 17.36; H147 3.53 15.27 17.58; H148 4.15 15.22 14.42; H149 5.58 14.23 14.78; H150 5.15 15.57 15.85; C151 3.15 9.47 15.53; N152 2.72 10.82 15.87; C153 1.58 10.77 16.77; H154 3.96 9.49 14.80; H155 2.31 8.91 15.09; H156 3.48 8.90 16.41; H157 1.27 11.78 17.06; H158 1.80 10.19 17.67; H159 0.74 10.29 16.25"}, "run_times": ["search for the step's paths with the learned potential PET-MAD and D3(BJ) (159 atoms): 5,511 s on 16 vCPUs (AMD EPYC).", "first guesses at the step's saddles with the learned potential PET-MAD and D3(BJ) (159 atoms): 643 s on 16 vCPUs (AMD EPYC).", "searches for saddles and their ends with a learned potential, and not DFT, 3 runs (159 atoms): 28 to 195 s each on one shared H100.", "turning groups about their bonds, with no energies: 2 s on 4 vCPUs (AMD EPYC).", "relaxations with a learned potential, and not DFT, 2 runs (159 atoms): 49 to 53 s each on one shared H100.", "checks of the proposed structures with the learned potential PET-MAD and D3(BJ), 2 runs (159 atoms): 33 to 317 s each on 8 vCPUs (AMD EPYC, Intel Xeon).", "r²SCAN+rVV10 relaxation in our DFT code, with the learned potential PET-MAD choosing the steps, 10 runs (112 to 159 atoms): 39 to 300 s each on 16 vCPUs (AMD EPYC, AMD EPYC 9755, Intel Xeon, Intel Xeon 6975P-C).", "r²SCAN+rVV10 single point in our DFT code, with a search for lower electronic states, 13 runs (112 to 159 atoms): 45 to 440 s each on 16 vCPUs (AMD EPYC, AMD EPYC 9755, Intel Xeon, Intel Xeon Platinum 8259CL).", "r²SCAN+rVV10 relaxation of a molecule in our DFT code, with the learned potential PET-MAD choosing the steps (47 atoms): 85 s on 16 vCPUs (Intel Xeon).", "r²SCAN+rVV10 single point of a molecule in our DFT code, with a search for lower electronic states (47 atoms): 122 s on 16 vCPUs (Intel Xeon).", "r²SCAN+rVV10 search for saddles and their ends in our DFT code, with the learned potential PET-MAD choosing the steps (159 atoms): 3,241 s on 16 vCPUs (AMD EPYC).", "search for the lowest product with the learned potential PET-MAD and D3(BJ) (159 atoms): 1,017 s on 16 vCPUs (AMD EPYC).", "rev-vdW-DF2 single point in our DFT code, with a search for lower electronic states, 2 runs (112 to 159 atoms): 35 to 74 s each on 16 vCPUs (AMD EPYC, Intel Xeon).", "RPBE single point in our DFT code, with a search for lower electronic states, 2 runs (112 to 159 atoms): 21 to 93 s each on 16 vCPUs (AMD EPYC, AMD EPYC 9755).", "HSE06-D3(BJ) single point in our DFT code, with a search for lower electronic states (159 atoms): 481 s on 16 vCPUs (Intel Xeon).", "a run of our DFT code that needed more memory, 2 runs (159 atoms): 1,453 to 3,845 s each on 16 vCPUs (Intel Xeon).", "ωB97M-V single point in our DFT code, with a search for lower electronic states (159 atoms): 1,000 s on 32 vCPUs (Intel Xeon).", "rev-vdW-DF2 single point of a molecule in our DFT code, with a search for lower electronic states (47 atoms): 48 s on 16 vCPUs (AMD EPYC).", "RPBE single point of a molecule in our DFT code, with a search for lower electronic states (47 atoms): 28 s on 16 vCPUs (AMD EPYC).", "HSE06-D3(BJ) single point of a molecule in our DFT code, with a search for lower electronic states (47 atoms): 12 s on one H200.", "ωB97M-V single point of a molecule in our DFT code, with a search for lower electronic states (47 atoms): 21 s on one H200.", "HSE06-D3(BJ) single point in our DFT code, with a search for lower electronic states (112 atoms): 17 s on one H200.", "ωB97M-V single point in our DFT code, with a search for lower electronic states (112 atoms): 28 s on one H200.", "rev-vdW-DF2 single points on 3 structures in our DFT code, with a search for lower electronic states (159 atoms): 502 s on 16 vCPUs (Intel Xeon).", "RPBE single points on 3 structures in our DFT code, with a search for lower electronic states (159 atoms): 165 s on 16 vCPUs (Intel Xeon).", "HSE06-D3(BJ) single points on 3 structures in our DFT code, with a search for lower electronic states (159 atoms): 838 s on 16 vCPUs (AMD EPYC).", "ωB97M-V single points on 3 structures in our DFT code, with a search for lower electronic states (159 atoms): 2,699 s on 32 vCPUs (Intel Xeon).", "r²SCAN+rVV10 force constants by finite differences in our DFT code, 5 runs (47 to 159 atoms): 132 to 1,099 s each on 16 vCPUs (AMD EPYC, Intel Xeon)."]}